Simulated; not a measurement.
{"formula": "CuAsO4", "space_group": "C2/m", "property": "point defect", "of": {"defect": "Cl on O's site", "site": ["O", "4i", 0.1514, 0, 0.586]}, "method": {"name": "HSE06 supercell at one k-point, with the atoms held where r²SCAN+rVV10 left them after a search in PBEsol, and corrected for its size", "program": "VASP 6.6.1, with our DFT code for the band gap and the permittivities, and pydefect 0.10.1 for the correction"}, "notes": ["Only the nearest neighbours are listed, so longer bonds may be left out.", "The remaining notes are on the crystal's structure and ground state.", "In our tests on oxides and fluorides of Cu or Ag that is beyond divalent, the gap in r²SCAN+rVV10 was typically 45 to 65% narrower than HSE06's, which may itself be too wide."], "caution": "Some of these results are doubtful; see the notes after them.", "values": {"host_band_gap_eV": 2.15, "stable_charges": [1, 0], "further_charges_may_be_stable": true, "transition_levels": [{"charges": "+1/0", "above_valence_band_eV": 1.02, "below_conduction_band_eV": 1.13}]}, "structure": {"cell": {"a": 9.242, "b": 2.711, "c": 5.917, "beta": 122.2}, "sites": [["Cu", "2a", 0, 0, 0], ["As", "2d", 0, 0.5, 0.5], ["O", "4i", 0.1514, 0, 0.586], ["O", "4i", 0.4394, 0, 0.1384]], "relaxed_in": "r²SCAN+rVV10", "starting_structure": "a calculated one from the Alexandria database"}, "ground_state": {"method": "r²SCAN+rVV10", "program": "our DFT code", "energy_above_hull_meV_per_atom": 95, "magnetic_order": "none"}, "notes_on_the_results": {"notes": ["Charges from +1 to −1 were calculated, in a supercell of 72 atoms whose images lie 9.6 Å apart. There, at one mean-value k-point, away from Γ, VASP relaxed ten defect structures with PBEsol, and then, with r²SCAN+rVV10, the best at each charge that the defect held. A relaxation stops, often at its first step in the second functional, once it is predicted to gain under 4 meV more in the first or 8 meV in the second, and that gain is counted. One that runs out of steps may have up to 50 meV left. The size correction (after Kumagai and Oba) uses a static permittivity of 4.5 to 18.0 by axis. Of two sites it is on the one that is lowest at a charge of +1, by 0.26 eV in PBEsol. Its other charges were started only there, and on another site its levels may differ.", "VASP then ran HSE06 on three of the defect's structures and on the perfect cell, with the atoms held. Those are the states that were stable in r²SCAN or might become so, and the hybrid hasn't tested any other charge. The valence-band top is the perfect cell's highest level, moved by r²SCAN's step from its k-point to the true top, and the gap of 2.1 eV is HSE06's by our DFT code.", "As the Fermi level rises through the gap, the defect's charge goes from +1 to 0. (+1/0) lies 1.02 eV above the valence-band top and 1.13 eV below the conduction-band bottom. No negative state was found to be stable in the gap (but no starting structure put a second electron into the first one's distortion).", "Counting from the valence-band top, the study from r²SCAN+rVV10's energies, in the same gap, has (+1/0) at 1.50 eV. That study's energy at a charge of 0 isn't plain r²SCAN's, whose self-interaction tends to spread a carrier. The trapped electron's energy is taken from its orbital, as calculated in the same structure without that carrier. Not all of that study's levels are settled.", "At a charge of +1, it has 2 As at 2.30 Å and 6 O at 2.64 to 2.79 Å, where O had 2 As at 1.82 Å and 4 O at 2.58 to 2.71 Å, and lies 0.4 Å off the site. At a charge of 0, with one unpaired electron and 67% of the atoms' spin on one Cu, it has 2 As at 2.30 Å and 6 O at 2.66 to 2.78 Å, where O had 2 As at 1.82 Å and 6 O at 2.58 to 2.86 Å, and lies 0.4 Å off the site.", "At a charge of 0, HSE06 leaves a force of 1.0 eV/Å, net of any in the perfect cell, on an atom, so that state might gain up to some tenths of an eV by relaxing. With self-interaction taken out, the study in r²SCAN traps an electron 0.65 eV from the conduction-band bottom, at a charge of 0. Methods can differ by half an eV or more on such a carrier, even on one structure.", "At a charge of −1 the extra electrons spread widely from each of the search's usual starting structures that settled in PBEsol, whose conduction band lies too low. A DX centre isn't ruled out.", "The remaining notes are on the crystal's structure and ground state.", "Another structure of this formula, one built by analogy with a form of AuAsO₄, in space group C2/c, lies 16 meV per atom below the crystal."], "on_the_method": {"known_error": "Twenty donors' levels were 0.13 eV from measured ones on average, but the eight deeper than 0.1 eV were 0.3 off and the worst 1.2."}}, "run_times": {"this_property": ["Our DFT code, r²SCAN single point, 2 runs (6 atoms): 6 s (144 k-points) and 8 s (675 k-points) on 4 vCPUs (AMD EPYC).", "Our DFT code, r²SCAN single point with band energies, 3 runs (6 atoms, 400 k-points): from 7 s (bands at 33 k-points) to 16 s (bands at 498 k-points) on 4 vCPUs (AMD EPYC), summing to 31 s.", "Our DFT code, HSE06 single point with band energies (6 atoms, 240 k-points, bands at 5 k-points): 69 s on 16 vCPUs (AMD EPYC).", "Our DFT code, r²SCAN single point with band energies (6 atoms, 288 k-points, bands at 4 k-points): 8 s on 4 vCPUs (AMD EPYC).", "Our DFT code, r²SCAN DFPT Γ-point phonons, permittivity and Born charges with their ground state (6 atoms, 400 k-points, further k-points of its own for the field's response): 18 s on 16 vCPUs (AMD EPYC).", "pydefect, finite-size charge corrections, 20 runs: 2 to 4 s each on 4 vCPUs (AMD EPYC), summing to 59 s.", "Its runs, timed or not, include those on the perfect crystal, and the semilocal search for the defect's structures."]}}